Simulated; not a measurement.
{"formula": "RuIr3O8", "space_group": "Immm", "property": "core-level shift in X-ray photoemission", "of": {"line": "Ir 4f", "reference": "iridium, in space group 225"}, "method": {"name": "r²SCAN without spin–orbit coupling, with a core electron lifted to the Fermi level on one atom in a supercell of 48 atoms, and the valence electrons relaxed (ΔSCF). Our own script subtracts the reference crystal's result", "program": "VASP 6.6.1", "known_error": "Our only tests on magnets were ten lines of Fe, Co, Ni, NiO, Co₃Sn₂S₂, CuBi₂O₄ and VN (to which r²SCAN gives moments), of which divalent Cu's lay 1.5 eV below the measured one, and the others from 0.7 below to 0.4 above, while in ionic oxides without moments most lines were about 1 eV too high."}, "notes": ["A positive shift is a higher binding energy than the reference's. The initial-state part is from the level's depth in the ground state, and the screening part is positive where the hole is screened less well than in the reference. Satellites, vibrations and surfaces are left out.", "The level's depth is from the crystal's own cell, and the screening part from two runs of the supercell with the same settings, with the hole and without. There the hole's atom is a species of its own, and the others may have softer PAW files.", "The reference was calculated at its measured structure.", "The remaining notes are on the crystal's structure and ground state.", "Without a U, r²SCAN can turn an insulating oxide or halide with moments into a metal.", "The magnetic orders were compared without spin–orbit coupling, which is strong on Ru, and can change which is lowest.", "r²SCAN can give a metal moments that are too large, or that the real one lacks, and can choose the wrong order."], "caution": "Some of these results are doubtful; see the notes after them.", "structure": {"cell": {"a": 6.301, "b": 6.342, "c": 6.346}, "sites": [["Ru", "2a", 0, 0, 0], ["Ir", "2b", 0, 0.5, 0.5], ["Ir", "4f", 0.2509, 0.5, 0], ["O", "4i", 0, 0, 0.3077], ["O", "4j", 0.5, 0, 0.3081], ["O", "8n", 0.2493, 0.1918, 0]], "relaxed_in": "r²SCAN", "starting_structure": "an ordered model of a disordered alloy, made by putting other elements into a structure from the Materials Project or the Crystallography Open Database and relaxing it with the learned potential PET-OMat"}, "values": {"binding_energy_shift_eV": null, "counted_from": "the Fermi level", "reference_counted_from": "the Fermi level"}, "ground_state": {"method": "r²SCAN", "program": "our DFT code", "energy_above_hull_meV_per_atom": 0, "magnetic_order": "ferromagnetic"}, "notes_on_the_results": {"notes": ["Without any hole, VASP's electrons ended with other moments, and so not in the crystal's own state. These numbers are that other state's, and aren't counted as this crystal's values.", "These are the figures that aren't counted. Ir1: 61.53 eV, which is 0.73 higher than in iridium: +0.57 from the level's depth in the ground state, and +0.16 from the screening of the hole. Ir2: 61.53 eV, which is 0.73 higher than in iridium: +0.56 from the level's depth in the ground state, and +0.18 from the screening of the hole. Their mean over the atoms is 61.53 eV, which is 0.73 higher than in iridium: +0.56 from the level's depth in the ground state, and +0.17 from the screening of the hole.", "The spins were started in the crystal's ferromagnetic order. The reference, iridium, is calculated with no moments allowed, so any shift includes what the moments themselves do."]}, "run_times": {"this_property": ["VASP, r²SCAN ground state with its core levels, 2 runs: 13 s (1 atom, 24×24×24 k-mesh) and 6.8 min (12 atoms, 9×9×9 k-mesh, spin-polarised) on 16 vCPUs (AMD EPYC).", "VASP, r²SCAN ΔSCF core-level binding energy from a ground state and a core-hole run, 3 runs (4×4×4 k-mesh): from 4.0 min (27 atoms) to 74 min (48 atoms, spin-polarised) on 16 vCPUs, summing to 1.8 h.", "Together these used 30 vCPU-hours.", "Its runs, timed or not, include those on its reference."]}}